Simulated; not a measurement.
{"formula": "RuPtAg", "space_group": "P4/nmm", "property": "plasma frequency and Fermi velocity", "method": {"name": "r²SCAN", "program": "The DFT code and BoltzTraP2 26.3.1", "known_error": "In our tests on 28 metals, its plasma frequencies missed the measured ones by 13% in the median and were mostly too high, most of all in the magnets Fe and FeSn, at 1.7 and 2.6 times the measured."}, "notes": ["BoltzTraP2 interpolated the bands from 225 irreducible k-points. The sums over the Fermi surface are at 300 K, without spin–orbit coupling. The plasma frequency is Drude's, unscreened. All electrons are taken to have one mean free path λ, which isn't calculated. Correlations that make electrons heavier are left out."], "values": {"plasma_frequency_eV": 6.33, "rms_fermi_velocity_1e5_m_per_s": 6.08, "resistivity_times_mean_free_path_1e-16_ohm_m2": 7.77, "lowest_plasma_frequency_eV": 3.93, "highest_plasma_frequency_eV": 7.24, "resistivity_times_mean_free_path_along_best_axis_1e-16_ohm_m2": 5.99, "resistivity_times_mean_free_path_along_worst_axis_1e-16_ohm_m2": 19.1}, "structure": {"origin_choice": 2, "cell": {"a": 2.744, "c": 12.124}, "sites": [["Ru", "2c", 0.25, 0.25, 0.072], ["Pt", "2c", 0.25, 0.25, 0.768], ["Ag", "2c", 0.25, 0.25, 0.4097]], "relaxed_in": "r²SCAN", "starting_structure": "a calculated one from the Alexandria database"}, "ground_state": {"method": "r²SCAN", "program": "dft", "energy_above_hull_meV_per_atom": 48, "magnetic_order": "none"}, "notes_on_the_results": {"notes": ["The plasma frequency is 7.24 eV in the ab plane and 3.93 along c, with a root mean square of 6.33. On their own k-mesh, these sums have 0.63 states per eV and atom at the Fermi level.", "The resistivity times λ is 5.99 × 10⁻¹⁶ Ω m² in the ab plane and 19.1 along c, with a harmonic mean of 7.77."]}, "run_times": {"this_property": ["r²SCAN single point with band energies, 3 runs (6 atoms, 484 k-points): from 14 s (bands at 98 k-points) to 21 s (bands at 320 k-points) on 4 vCPUs (AMD EPYC), summing to 55 s.", "BoltzTraP2, band interpolation and Boltzmann transport, 2 runs (6 atoms, 11 bands): 15 s (98 irreducible k-points) and 15 s (225 irreducible k-points) on 4 vCPUs (AMD EPYC).", "Together these used 5.7 vCPU-minutes."]}}